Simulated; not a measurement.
{"formula": "Sr2BiCoO6", "space_group": "I4/m", "property": "electronic permittivity and Born charges", "method": {"name": "HSE06 perturbation theory, with the ions held, on the structure from r²SCAN+U (U = 2.3 eV on Co), in its magnetic order", "program": "dft", "known_error": "In our tests of HSE06 on 15 magnetic insulators, beside four in which it gave no value or didn't finish, the electronic permittivity was typically 6% from the measured one, and no crystal's mean error was much over 10%, except in two compounds of Eu, whose values were 20 and 51% too high."}, "notes": ["The indices and the reflectance, at normal incidence, hold well below the gap and above the vibrations, and the polarisability is by Clausius and Mossotti's relation. A single permittivity is a mean over directions, and the single index and the reflectance follow from the mean electronic permittivity. The principal indices are listed lowest first, and the birefringence is their spread.", "Tensors have x along a and y in the plane of a and b, and a Born tensor is that of the atom at its site's listed position, with a row for each direction of the field. An element's sites are numbered in the structure's order.", "The values leave out spin–orbit coupling.", "The remaining notes are on the crystal's structure and ground state.", "In our tests on oxides, the gap in r²SCAN with a U missed measured ones by 0.5 eV on average, and was about as often too wide as too narrow.", "r²SCAN+U can choose the wrong magnetic order, or give one to a crystal that really has none."], "caution": "Some of these results are doubtful; see the notes after them.", "structure": {"cell": {"a": 5.724, "c": 8.042}, "sites": [["Sr", "4d", 0, 0.5, 0.25], ["Bi", "2a", 0, 0, 0], ["Co", "2b", 0, 0, 0.5], ["O", "4e", 0, 0, 0.2642], ["O", "8h", 0.2008, 0.3026, 0]], "relaxed_in": "r²SCAN+U (U = 2.3 eV on Co)", "starting_structure": "a calculated one from the Alexandria database"}, "values": {"electronic_permittivity": 5.45, "refractive_index": 2.33, "principal_refractive_indices": [2.27, 2.27, 2.457], "birefringence": 0.187, "reflectance_below_the_gap": 0.16, "electronic_polarisability_Å3_per_formula_unit": 18.8, "electronic_permittivity_tensor": [[5.15, 0, 0], [0, 5.15, 0], [0, 0, 6.04]], "born_charges_e": [{"site": "Sr", "mean": 2.52, "tensor": [[2.43, 0.06, 0], [-0.06, 2.43, 0], [0, 0, 2.69]]}, {"site": "Bi", "mean": 5.52, "tensor": [[5.02, 0.58, 0], [-0.58, 5.02, 0], [0, 0, 6.52]]}, {"site": "Co", "mean": 4.58, "tensor": [[4.01, -0.52, 0], [0.52, 4.01, 0], [0, 0, 5.7]]}, {"site": "O1", "mean": -2.79, "tensor": [[-1.74, 0.01, 0], [-0.01, -1.74, 0], [0, 0, -4.89]]}, {"site": "O2", "mean": -2.39, "tensor": [[-2.63, -0.87, 0], [-0.76, -2.58, 0], [0, 0, -1.96]]}]}, "ground_state": {"method": "r²SCAN+U", "program": "dft", "energy_above_hull_meV_per_atom": 36, "magnetic_order": "antiferromagnetic"}, "notes_on_the_results": {"notes": ["Where the gap without exact exchange is narrow or closed, as it is here, HSE06's electronic permittivity can be far off. In our test on PbS, as HSE06 relaxed it, it was 24% too low.", "The structure's stability wasn't tested in HSE06. In r²SCAN+U a vibration at Γ is imaginary, at 66i cm⁻¹."]}, "run_times": {"this_property": ["HSE06 single point (20 atoms, 36 k-points, spin-polarised): 3.2 min on 16 vCPUs (Intel Xeon).", "HSE06 DFPT permittivity and Born charges with their ground state (20 atoms, 36 k-points, further k-points of its own for the field's response, spin-polarised): 5.0 min on 32 vCPUs (AMD EPYC).", "Together these used 3.5 vCPU-hours."]}}